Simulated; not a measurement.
{"formula": "Zn", "space_group": "R-3m", "property": "Bader charges", "method": {"name": "r²SCAN, with Bader's analysis of the density", "program": "our DFT code", "known_error": "In our tests on over 100 crystals, our DFT code's and VASP's mean charges of an element differed by 0.01 e in the median, and by about 0.3 e at most, in perchlorates, where our DFT code's match a calculation with all the electrons."}, "notes": ["A Bader charge is not an oxidation state: in a salt it's usually smaller, and in an alloy it also counts how the atoms share the space.", "Our own script averages the atoms' charges, and gives any maximum of the density on a bond between two like atoms of a non-metal or metalloid to those atoms.", "Electrons between the atoms, as in an electride, count as an atom's unless the density has a maximum there."], "values": {"mean_charges_e": {"Zn": 0.0}, "mean_basin_volumes_Å3": {"Zn": 14.6}}, "structure": {"cell": {"a": 2.593, "c": 22.573}, "sites": [["Zn", "3a", 0, 0, 0], ["Zn", "6c", 0, 0, 0.2217]], "relaxed_in": "r²SCAN", "starting_structure": "a calculated one from the Open Quantum Materials Database"}, "ground_state": {"method": "r²SCAN", "program": "our DFT code", "energy_above_hull_meV_per_atom": 7, "magnetic_order": "none"}, "notes_on_the_results": {"notes": ["The remaining notes are on the crystal's structure and ground state.", "Another structure of this formula, a measured one (COD 9008522) in space group P6_3/mmc, lies 7 meV per atom below the crystal."]}, "run_times": {"this_property": ["Our DFT code, r²SCAN single point with Bader charges (3 atoms, 5,776 k-points): 20 s on 4 vCPUs (Intel Xeon)."]}}